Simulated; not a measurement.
{"formula": "UGa3", "space_group": "Pm-3m", "property": "electric field gradients and quadrupole couplings", "method": {"name": "r²SCAN", "program": "dft", "known_error": "In our tests on 74 crystals, none a known magnet or with a U, 83 quadrupole couplings lay typically 10% from the measured ones, but small ones can be far off, and in four salts with nearly degenerate d orbitals Fe's Mössbauer splittings were mostly 1.6 to 3 times too large."}, "notes": ["The gradients are for atoms at rest. Vzz is the tensor's principal value of largest size. A coupling is the size of eQVzz/h, for the isotope's tabulated quadrupole moment Q (Stone, IAEA, INDC(NDS)-0833, 2021).", "Spin–orbit coupling is left out, which can move the gradients at and beside U. In our tests it moved some heavy elements' by next to nothing, and Bi's in Bi₂Se₃ by over half.", "The gradients are those of the magnetic state, whose order, uneven filling of the orbitals or slight distortion can give a site a gradient or an asymmetry that the structure's symmetry forbids. Where it makes a site's atoms differ, the largest is given. An NQR line leaves out the hyperfine field of that order, which would split it.", "The remaining notes are on the crystal's structure and ground state.", "A partly filled 5f shell has several states in r²SCAN, and a calculation can end in one that is up to 0.1 eV per atom above the lowest, with another gap and another ranking of the magnetic orders. In our tests, r²SCAN's volumes for metals with moments on uranium ran from 4% too small to 7% too large.", "DFT can miss strong correlation in the 5f bands of uranium, so the real states at the Fermi level may be quite different.", "r²SCAN can give a metal moments that are too large, or that the real one lacks, and can choose the wrong order."], "caution": "The crystal's structure or ground state is in some doubt; see the notes after the results.", "values": {"sites": {"U": {"Vzz_1e21_V_per_m2": 0.0}, "Ga": {"Vzz_1e21_V_per_m2": 9.44, "asymmetry": 0.0, "Vzz_axis": "along ⟨100⟩", "isotope": "69Ga", "quadrupole_coupling_size_MHz": 39.0, "highest_NQR_line_MHz": 19.5}}}, "structure": {"cell": {"a": 4.256}, "sites": [["U", "1a", 0, 0, 0], ["Ga", "3c", 0, 0.5, 0.5]], "relaxed_in": "r²SCAN", "starting_structure": "a measured one from the Crystallography Open Database"}, "ground_state": {"method": "r²SCAN", "program": "dft", "energy_above_hull_meV_per_atom": 0, "magnetic_order": "antiferromagnetic"}, "notes_on_the_results": {"notes": ["Among the atoms of Ga, Vzz lies along 3 different directions.", "By Löwdin's projections, Ga's p orbital along the axis of Vzz holds 0.52 electrons, and the two across it 0.68 each on average. These counts move charge from anions to cations, so they compare only between sites with like neighbours, and to about 0.03 electron. In our tests an imbalance of under 0.2 electron followed the gradient poorly.", "The remaining notes are on the crystal's structure and ground state.", "Learned potentials relaxed some other structures of this formula and put them higher, and DFT didn't calculate them, so one may still be lower.", "The ground state's moments on uranium are the spins alone, without the orbital moments that spin–orbit coupling brings. The real moments on uranium, and their order, may be quite different, and in many such metals they vanish."]}, "run_times": {"this_property": ["r²SCAN single point with electric field gradients (8 atoms, 14×14×14 k-mesh, spin-polarised): 34 s on 16 vCPUs (AMD EPYC).", "r²SCAN single point with electric field gradients (8 atoms, 11×11×11 k-mesh, spin-polarised): 40 s on 4 vCPUs (AMD EPYC).", "r²SCAN single point (8 atoms, 8×8×8 k-mesh, spin-polarised): 28 s on 4 vCPUs (AMD EPYC).", "Together these used 14 vCPU-minutes."]}}